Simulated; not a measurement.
{"formula": "FeNi4Rh", "space_group": "Amm2", "property": "magnetic moments under pressure", "method": {"name": "r²SCAN, from cells of slightly less and more volume with the shape and atoms relaxed, at 0 K", "program": "dft", "known_error": "In our tests of r²SCAN on three strongly magnetic metals, the net moment's fall with pressure was within 12% of the measured one in two of them, but three times too small in YFe₂, and in 29 crystals whose d ln m/d ln V was 1 or more, another meta-GGA found no magnetic order in half, and typically differed by a factor of two in the rest."}, "notes": ["The remaining notes are on the crystal's structure and ground state.", "r²SCAN puts the magnetic metals Cr, Fe and Co too low in energy beside many of their compounds, so one that has been made can seem unstable, most of all where that element is among its competing phases.", "r²SCAN can give a metal moments that are too large, or that the real one lacks, and can choose the wrong order."], "caution": "The crystal's structure or ground state is in some doubt; see the notes after the results.", "values": {"log_moment_slope_with_log_volume": 0.5, "hydrostatic_bulk_modulus_GPa": 218}, "structure": {"cell": {"a": 4.093, "b": 7.588, "c": 4.4}, "sites": [["Fe", "2a", 0, 0, 0], ["Ni", "4d", 0, 0.1712, 0.4864], ["Ni", "4e", 0.5, 0.1698, 0.1629], ["Rh", "2b", 0.5, 0, 0.6552]], "relaxed_in": "r²SCAN", "starting_structure": "a calculated one from the Alexandria database"}, "ground_state": {"method": "r²SCAN", "program": "dft", "energy_above_hull_meV_per_atom": 30, "magnetic_order": "ferromagnetic"}, "notes_on_the_results": {"notes": ["With 2% less and more volume (steps of 0.02 in ln V), and the shape and atoms relaxed, in the same magnetic order, the pressure changes by +4.59 and −4.15 GPa, which is a bulk modulus of 218 GPa. Each 1% of volume changes a by 0.32%, b by 0.32% and c by 0.35%.", "The integral of the spin density's size, which is 1.33 μB per atom, changes by −0.95% when squeezed and by +1.04% when stretched, so d ln m/d ln V is 0.50. The net moment changes by −0.048 and +0.056 μB per formula unit.", "The remaining notes are on the crystal's structure and ground state.", "The ground state leaves out spin–orbit coupling, which is strong on Rh, and can change or remove the moments, and with them the order and any gap."]}, "run_times": {"this_property": ["r²SCAN relaxation in a fixed cell, 8 runs (6 atoms, 1,440 k-points, spin-polarised): from 22 s (1 step) to 46 s (4 steps) on 16 vCPUs (AMD EPYC), summing to 4.1 min."]}}